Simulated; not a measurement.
{"formula": "SrCa2Se3", "space_group": "P-3m1", "property": "point defect", "of": {"defect": "Se vacancy", "site": ["Se", "1b", 0, 0, 0.5]}, "method": {"name": "HSE06 supercell at one k-point, with the atoms held where r²SCAN+rVV10 left them after a search in PBEsol, and corrected for its size", "program": "VASP 6.6.1, with our DFT code for the band gap and the permittivities, and pydefect 0.10.1 for the correction", "known_error": "Seven anion vacancies' levels were 0.5 eV from measured ones on average."}, "notes": ["The remaining notes are on the crystal's structure and ground state.", "The gap in r²SCAN+rVV10 is typically 20 to 30% too narrow, by our tests."], "caution": "Some of these results are doubtful; see the notes after them.", "values": {"host_band_gap_eV": 2.97, "stable_charges": [2, 1, 0], "further_charges_may_be_stable": true, "transition_levels": [{"charges": "+2/+1", "above_valence_band_eV": 1.51, "below_conduction_band_eV": 1.46}, {"charges": "+1/0", "above_valence_band_eV": 2.43, "below_conduction_band_eV": 0.54}]}, "structure": {"cell": {"a": 4.255, "c": 10.437}, "sites": [["Sr", "1a", 0, 0, 0], ["Ca", "2d", "1/3", "2/3", 0.3388], ["Se", "1b", 0, 0, 0.5], ["Se", "2d", "1/3", "2/3", 0.8217]], "relaxed_in": "r²SCAN+rVV10", "starting_structure": "a calculated one from the Open Quantum Materials Database"}, "ground_state": {"method": "r²SCAN+rVV10", "program": "our DFT code", "energy_above_hull_meV_per_atom": 9, "magnetic_order": "none"}, "notes_on_the_results": {"notes": ["Charges from +2 to 0 were calculated, in a supercell of 54 atoms whose images lie 12.8 Å apart. There, at one mean-value k-point, away from Γ, VASP relaxed eight defect structures with PBEsol, and then, with r²SCAN+rVV10, the best at each charge that the defect held. A relaxation stops, often at its first step in the second functional, once it is predicted to gain under 4 meV more in the first or 8 meV in the second, and that gain is counted. One that runs out of steps may have up to 50 meV left. The size correction (after Kumagai and Oba) uses a static permittivity of 10.6 to 10.7 by axis. Of two sites it is on the one that is lowest at a charge of +2, by 0.13 eV in PBEsol. Its other charges were started only there, and on another site its levels may differ.", "VASP then ran HSE06 on three of the defect's structures and on the perfect cell, with the atoms held. Those are the states that were stable in r²SCAN or might become so, and the hybrid hasn't tested any other charge. The valence-band top is the perfect cell's highest level, moved by r²SCAN's step from its k-point to the true top, and the gap of 3.0 eV is HSE06's by our DFT code.", "As the Fermi level rises through the gap, the defect's charge goes from +2 to +1, then 0. (+2/+1) lies 1.51 eV above the valence-band top and 1.46 eV below the conduction-band bottom. (+1/0) lies 2.43 eV above the valence-band top and 0.54 eV below the conduction-band bottom. No negative state was found to be stable in the gap.", "Counting from the valence-band top, the study from r²SCAN+rVV10's energies, in the same gap, has (+2/+1) at 1.37 eV; (+1/0) at 2.40 eV.", "At a charge of +2, its 6 nearest Ca (at first 2.98 Å away) move about 0.25 Å outwards. At a charge of +1, with one unpaired electron and 64% of the atoms' spin on six Ca, its 6 nearest Ca (at first 2.98 Å away) move about 0.1 Å outwards. At a charge of 0, its 6 nearest Ca (at first 2.98 Å away) move by under 0.05 Å on average.", "No run was made at a negative charge, since the search stops where PBEsol shows no level of the defect's own for more electrons, so such a state isn't ruled out.", "HSE06 often makes so wide a gap too narrow, by a few tenths of an eV or, in the widest, by over 2 eV, so levels may lie further from one edge or both than is given, and one just inside the true gap may be missed."]}, "run_times": {"this_property": ["Our DFT code, r²SCAN single point, 2 runs (6 atoms): 6 s (81 k-points) and 8 s (243 k-points) on 4 vCPUs (AMD EPYC).", "Our DFT code, r²SCAN single point with band energies, 2 runs (6 atoms, 81 k-points): 7 s (bands at 11 k-points) and 13 s (bands at 58 k-points) on 4 vCPUs (AMD EPYC).", "Our DFT code, HSE06 single point with band energies (6 atoms, 81 k-points, bands at 1 k-point): 24 s on 16 vCPUs (AMD EPYC).", "Our DFT code, r²SCAN single point with band energies (6 atoms, 144 k-points, bands at 4 k-points): 8 s on 4 vCPUs (Intel Xeon).", "Our DFT code, r²SCAN DFPT Γ-point phonons, permittivity and Born charges with their ground state (6 atoms, 81 k-points, further k-points of its own for the field's response): 14 s on 16 vCPUs (AMD EPYC).", "pydefect, finite-size charge corrections, 9 runs: 2 s each on 4 vCPUs, summing to 18 s.", "Its runs, timed or not, include those on the perfect crystal, and the semilocal search for the defect's structures."]}}